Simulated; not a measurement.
{"material": "YZn₁₂ on Ge(111)", "family": "metallic compounds on silicon and germanium", "design": {"semiconductor": "Ge", "face": "(111)", "contact": "YZn12"}, "name": "YZn₁₂ on Ge(111)", "semiconductor": "Ge", "semiconductor_face": "(111)", "contact": "YZn12", "contact_structure": "relaxed from COD 1527707", "contact_space_group": "I4/mmm", "spin": "none, so any magnetic order is left out", "terminating_element": null, "segregated_element": null, "method": "Periodic cells of alternating semiconductor and contact, each with two interfaces and its own orientation of the contact, which takes the strain. The learned potential PET-MAD chose each cell's endings and arrangement. Our DFT code then relaxed all but the semiconductor's middle in r²SCAN (PAW, 480 eV). A barrier joins r²SCAN's Fermi level to the bulk's HSE06 band edges through the electrostatic potential in that middle, with spin–orbit coupling in the valence edge. It and the interface energy are means of the cell's two interfaces. The interface energy is against the bulk semiconductor and the strained contact, whose strain energy is the learned potential's, at the chemical potentials given, which are in the middle of any range that is left free, and against the pure element for any added atoms. That with no reservoir has each cell at the potentials that favour it least, of those that the two crystals allow. A relaxation has settled once its forces are under 0.12 eV/Å and the next step promises under 0.03 eV, or once they are under 0.35 eV/Å and two steps have gained under 0.03 eV.", "check_against_measurements": {"summary": "This method failed its comparison with measurements on such contacts. Against published barriers of 12 compound contacts on Si and Ge, half of them sputtered nitrides and most with one reading, it was 0.30 eV off (root mean square). The difference between two contacts was 0.36 eV off, which is worse than the 0.26 eV of predicting none, and had the right sign in only 7 of 18 pairs that differ by 0.2 eV or more. Three of the nitrides, including the worst miss, had an amorphous layer at the interface, which the calculation lacks, but it fails without them too. SiGe and interface energies are unchecked. So these values are this method's, and aren't known to be a real contact's.", "properties": {}}, "known_limit": "In the comparison with measurements, six of the seven contacts on Ge whose electron barriers were calculated under 0.35 eV measure 0.49 to 0.60 eV. So a low calculated electron barrier on Ge, or a high one for holes, is probably not a real contact's.", "notes": ["with one cell, the barrier is that of the arrangement found, and another search could give a different one", "every interface is clean and at 0 K; the search lets the outer 3 to 4 Å of each crystal mix, which for a reactive metal can take up most or all of the contact, as that may be only 11 Å thick", "the search is short and can miss the lowest arrangement, and the barriers have no image lowering or band bending", "the k-mesh is shifted to leave out the zone's centre, so states at a band's very edge aren't sampled; a negative barrier means that the Fermi level lies in the band, and its size is rough", "VASP supplied the band edges' small steps from the k-mesh to the true extrema, and the spin–orbit shift"], "electron_barrier_eV": 0.41, "hole_barrier_eV": 0.24, "hse06_band_gap_eV": 0.65, "interface_energy_J_per_m2": 0.66, "interface_energy_with_no_reservoir_J_per_m2": 1.06, "values_are": "means over the cells", "cells_without_a_result": 0, "barrier_standard_error_eV": 0.14, "barrier_standard_error_is": "from the 0.14 eV by which such a contact's cells usually scatter", "chemical_potentials_against_the_elements_eV": {"Ge": 0.0, "Y": -1.42, "Zn": -0.12}, "cells": [{"contact_face": "(100)", "contact_strains_percent": [5.2, 3.4], "area_angstrom2": 97.6, "formula": "Ge113Y10Zn79", "electron_barrier_eV": 0.41, "hole_barrier_eV": 0.24, "interface_energy_J_per_m2": 0.66, "k_mesh": [4, 4, 1], "largest_force_eV_per_angstrom": 0.062, "relaxation_settled": true, "thickest_mixed_layer_angstrom": 0.2, "contact_atoms": 89, "contact_atoms_over_3.6_angstrom_from_the_semiconductors": 64, "structure_from_the_learned_potential": {"lattice_angstrom": [[-2.007, 10.427, 0.0], [-8.027, -6.951, 0.0], [3.643, 4.012, 41.388]], "species": ["Zn", "Zn", "Zn", "Zn", "Zn", "Zn", "Zn", "Zn", "Zn", "Zn", "Zn", "Zn", "Zn", "Zn", "Zn", "Zn", "Ge", "Zn", "Zn", "Zn", "Y", "Zn", "Y", "Zn", "Zn", "Zn", "Y", "Ge", "Ge", "Ge", "Ge", "Ge", "Ge", "Ge", "Ge", "Ge", "Ge", "Ge", "Ge", "Ge", "Ge", "Ge", "Ge", "Ge", "Ge", "Ge", "Ge", "Ge", "Ge", "Ge", "Ge", "Ge", "Ge", "Ge", "Ge", "Ge", "Ge", "Ge", "Ge", "Ge", "Ge", "Ge", "Ge", "Ge", "Ge", "Ge", "Ge", "Ge", "Ge", "Ge", "Ge", "Ge", "Ge", "Ge", "Ge", "Ge", "Ge", "Ge", "Ge", "Ge", "Ge", "Ge", "Ge", "Ge", "Ge", "Ge", "Ge", "Ge", "Ge", "Ge", "Ge", "Ge", "Ge", "Ge", "Ge", "Ge", "Ge", "Ge", "Ge", "Ge", "Ge", "Ge", "Ge", "Ge", "Ge", "Ge", "Ge", "Ge", "Ge", "Ge", "Ge", "Ge", "Ge", "Ge", "Ge", "Ge", "Ge", "Ge", "Ge", "Ge", "Ge", "Ge", "Ge", "Ge", "Ge", "Ge", "Ge", "Ge", "Ge", "Ge", "Ge", "Ge", "Ge", "Ge", "Ge", "Ge", "Ge", "Ge", "Ge", "Y", "Zn", "Zn", "Zn", "Zn", "Zn", "Y", "Y", "Zn", "Zn", "Zn", "Zn", "Zn", "Zn", "Zn", "Zn", "Zn", "Zn", "Zn", "Zn", "Zn", "Zn", "Zn", "Zn", "Zn", "Zn", "Zn", "Zn", "Zn", "Zn", "Zn", "Zn", "Zn", "Y", "Y", "Zn", "Zn", "Zn", "Zn", "Zn", "Zn", "Zn", "Zn", "Zn", "Zn", "Zn", "Zn", "Zn", "Zn", "Zn", "Zn", "Zn", "Zn", "Zn", "Zn", "Zn", "Zn", "Zn", "Zn", "Y", "Y", "Zn", "Zn"], "cartesian_positions_angstrom": [[-4.285, 0.125, -17.781], [-4.546, 4.41, -17.302], [-9.416, 4.049, -16.404], [-8.121, -1.722, -16.532], [-2.727, -1.576, -17.081], [-7.445, 2.391, -16.456], [-5.301, -2.434, -16.427], [-1.96, 0.881, -16.479], [-2.103, 3.522, -16.31], [-6.375, 0.107, -16.372], [-7.158, 5.134, -16.239], [-4.284, 2.11, -16.23], [-2.522, 6.158, -16.173], [-5.114, 6.574, -16.186], [-10.229, 1.704, -16.252], [-7.428, -4.488, -14.638], [-5.956, 1.933, -14.403], [-6.656, -2.014, -14.344], [-3.81, 7.788, -14.439], [-7.961, 3.639, -14.216], [-4.083, -0.34, -14.268], [-0.924, -0.186, -14.312], [-4.414, 4.43, -14.171], [-4.71, -3.752, -14.218], [-1.202, 4.53, -14.215], [-2.193, 2.111, -14.153], [-8.442, 0.461, -14.168], [-8.026, -4.66, -12.069], [-1.959, -1.239, -12.079], [-3.851, 2.275, -12.055], [-6.098, -1.198, -12.022], [-1.988, 5.692, -12.02], [-6.064, 5.822, -11.964], [-8.079, 2.458, -11.94], [-4.007, -0.051, -11.151], [-5.957, 3.454, -11.146], [-3.998, 6.89, -11.124], [-6.069, -3.493, -11.051], [-0.057, 0.031, -11.043], [-8.051, 0.039, -11.092], [-1.926, 3.434, -10.988], [-4.01, -0.024, -8.657], [-5.98, 3.489, -8.659], [-3.993, 6.941, -8.644], [-6.026, -3.487, -8.6], [-8.048, -6.944, -8.592], [-8.04, 0.024, -8.621], [-1.988, 3.48, -8.556], [-6.008, 1.17, -7.815], [-4.002, -2.341, -7.801], [-8.015, 4.619, -7.796], [-4.0, 4.643, -7.778], [-2.021, 8.119, -7.782], [-2.02, 1.157, -7.777], [-8.011, -2.304, -7.778], [-8.027, -2.317, -5.325], [-2.007, 8.11, -5.325], [-6.02, 1.158, -5.325], [-8.027, 4.634, -5.325], [-2.007, 1.158, -5.325], [-4.013, 4.634, -5.325], [-4.013, -2.317, -5.325], [-6.02, -1.158, -4.506], [-8.027, 2.317, -4.506], [-4.013, 2.317, -4.506], [-6.02, 5.793, -4.506], [-8.027, -4.634, -4.506], [-2.007, 5.793, -4.506], [-2.007, -1.158, -4.506], [-6.02, -1.158, -2.048], [-8.027, 2.317, -2.048], [-4.013, 2.317, -2.048], [-6.02, 5.793, -2.048], [-8.027, -4.634, -2.048], [-2.007, 5.793, -2.048], [-2.007, -1.158, -2.048], [-4.013, 0.0, -1.229], [-6.02, 3.476, -1.229], [-2.007, 3.476, -1.229], [-4.013, 6.951, -1.229], [-6.02, -3.476, -1.229], [-8.027, 0.0, -1.229], [-2.007, 10.427, -1.229], [-4.013, 0.0, 1.229], [-6.02, 3.476, 1.229], [-2.007, 3.476, 1.229], [-4.013, 6.951, 1.229], [-6.02, -3.476, 1.229], [-8.027, 0.0, 1.229], [0.0, 0.0, 1.229], [-2.007, 1.158, 2.048], [-4.013, 4.634, 2.048], [-8.027, -2.317, 2.048], [-2.007, 8.11, 2.048], [-4.013, -2.317, 2.048], [-6.02, 1.158, 2.048], [-8.027, 4.634, 2.048], [-2.007, 1.158, 4.506], [-4.013, 4.634, 4.506], [-8.027, -2.317, 4.506], [-2.007, 8.11, 4.506], [-4.013, -2.317, 4.506], [-6.02, 1.158, 4.506], [-8.027, 4.634, 4.506], [-8.027, -4.634, 5.325], [-2.007, 5.793, 5.325], [-6.02, -1.158, 5.325], [-8.027, 2.317, 5.325], [-2.007, -1.158, 5.325], [-4.013, 2.317, 5.325], [-6.02, 5.793, 5.325], [-6.032, 5.8, 7.776], [-8.033, -4.628, 7.774], [-8.035, 2.316, 7.788], [-2.014, 5.792, 7.788], [-2.017, -1.164, 7.79], [-6.038, -1.143, 7.803], [-3.992, 2.315, 7.817], [-8.04, -6.943, 8.587], [-6.02, 3.482, 8.591], [-6.035, -3.47, 8.592], [-4.027, 6.942, 8.597], [-8.055, 0.007, 8.636], [-1.979, 3.488, 8.65], [-4.016, -0.014, 8.671], [-0.045, 0.014, 11.039], [-6.005, 3.417, 11.048], [-5.979, -3.527, 11.044], [-4.044, 6.906, 11.059], [-8.041, 0.002, 11.109], [-1.899, 3.462, 11.141], [-4.02, -0.072, 11.169], [-2.095, 8.166, 11.948], [-3.993, 4.54, 11.926], [-8.034, 4.562, 11.955], [-6.03, 1.145, 12.014], [-2.026, 1.157, 12.082], [-4.029, -2.447, 12.099], [-7.835, -2.311, 12.09], [-1.967, 5.719, 13.592], [-6.72, -4.887, 14.204], [-2.847, 2.708, 14.261], [-8.56, 3.06, 14.26], [-2.795, 8.638, 14.325], [-5.059, -2.999, 14.356], [-3.957, -0.229, 14.349], [-5.673, 4.629, 14.287], [-6.471, 1.531, 14.371], [-7.053, -1.318, 14.462], [-0.953, 0.778, 14.4], [-8.457, -3.59, 15.434], [-8.69, 0.806, 15.49], [-4.648, 2.316, 16.117], [-3.392, -3.182, 16.257], [-2.769, 4.246, 16.25], [-2.915, 6.82, 16.309], [-1.822, -1.109, 16.47], [-5.59, -4.643, 16.456], [-7.235, 3.017, 16.467], [-5.682, -1.977, 16.582], [-6.462, 0.488, 16.681], [-2.114, 1.584, 16.598], [-8.512, -1.366, 16.772], [-7.645, -6.336, 16.762], [-5.176, 4.73, 17.274], [-4.039, 0.028, 17.466], [-5.869, 2.209, 18.608], [-4.825, -3.363, 18.642], [-6.596, -1.01, 18.692], [-7.744, 4.393, 18.606], [-3.305, 2.837, 18.533], [-4.207, 7.61, 18.556], [-8.063, -3.808, 18.673], [-9.049, 1.409, 18.581], [-1.474, 0.139, 18.604], [-2.405, 5.42, 18.55], [-4.065, -0.447, 19.898], [-5.026, 4.852, 19.78], [-7.585, -6.494, 20.462], [-8.566, -1.146, 20.493], [-5.529, -4.727, 20.837], [-6.515, 0.57, 20.672], [-2.441, 4.048, 20.807], [-1.594, -1.232, 20.722], [-2.058, 1.398, 20.709], [-3.104, 6.625, 20.685], [-6.163, -2.121, 20.952], [-7.028, 3.136, 20.73], [-4.497, 2.263, 20.919], [-3.598, -2.924, 20.932], [-7.956, -4.2, 21.69], [-9.11, 1.44, 21.567], [-2.065, 6.11, 22.924], [-0.894, 0.13, 22.904], [-2.727, 2.567, 22.893], [-3.922, 7.924, 22.913], [-7.352, -0.536, 22.874], [-8.158, 3.921, 22.911], [-4.096, -0.238, 22.917], [-5.01, 4.778, 22.786], [-5.143, -3.308, 22.988], [-6.314, 1.963, 22.913]]}, "structure_relaxed_in_r2scan": {"lattice_angstrom": [[-2.007, 10.427, 0.0], [-8.027, -6.951, 0.0], [3.611, 3.992, 41.4]], "species": ["Zn", "Zn", "Zn", "Zn", "Zn", "Zn", "Zn", "Zn", "Zn", "Zn", "Zn", "Zn", "Zn", "Zn", "Zn", "Zn", "Ge", "Zn", "Zn", "Zn", "Y", "Zn", "Y", "Zn", "Zn", "Zn", "Y", "Ge", "Ge", "Ge", "Ge", "Ge", "Ge", "Ge", "Ge", "Ge", "Ge", "Ge", "Ge", "Ge", "Ge", "Ge", "Ge", "Ge", "Ge", "Ge", "Ge", "Ge", "Ge", "Ge", "Ge", "Ge", "Ge", "Ge", "Ge", "Ge", "Ge", "Ge", "Ge", "Ge", "Ge", "Ge", "Ge", "Ge", "Ge", "Ge", "Ge", "Ge", "Ge", "Ge", "Ge", "Ge", "Ge", "Ge", "Ge", "Ge", "Ge", "Ge", "Ge", "Ge", "Ge", "Ge", "Ge", "Ge", "Ge", "Ge", "Ge", "Ge", "Ge", "Ge", "Ge", "Ge", "Ge", "Ge", "Ge", "Ge", "Ge", "Ge", "Ge", "Ge", "Ge", "Ge", "Ge", "Ge", "Ge", "Ge", "Ge", "Ge", "Ge", "Ge", "Ge", "Ge", "Ge", "Ge", "Ge", "Ge", "Ge", "Ge", "Ge", "Ge", "Ge", "Ge", "Ge", "Ge", "Ge", "Ge", "Ge", "Ge", "Ge", "Ge", "Ge", "Ge", "Ge", "Ge", "Ge", "Ge", "Ge", "Ge", "Ge", "Y", "Zn", "Zn", "Zn", "Zn", "Zn", "Y", "Y", "Zn", "Zn", "Zn", "Zn", "Zn", "Zn", "Zn", "Zn", "Zn", "Zn", "Zn", "Zn", "Zn", "Zn", "Zn", "Zn", "Zn", "Zn", "Zn", "Zn", "Zn", "Zn", "Zn", "Zn", "Zn", "Y", "Y", "Zn", "Zn", "Zn", "Zn", "Zn", "Zn", "Zn", "Zn", "Zn", "Zn", "Zn", "Zn", "Zn", "Zn", "Zn", "Zn", "Zn", "Zn", "Zn", "Zn", "Zn", "Zn", "Zn", "Zn", "Y", "Y", "Zn", "Zn"], "cartesian_positions_angstrom": [[-4.33, 0.127, -17.804], [-4.533, 4.401, -17.278], [-9.387, 3.988, -16.384], [-8.145, -1.696, -16.528], [-2.762, -1.552, -17.065], [-7.392, 2.399, -16.422], [-5.308, -2.411, -16.426], [-1.933, 0.885, -16.463], [-2.106, 3.519, -16.304], [-6.364, 0.09, -16.325], [-7.194, 5.201, -16.263], [-4.252, 2.081, -16.18], [-2.549, 6.138, -16.143], [-5.128, 6.595, -16.188], [-10.313, 1.68, -16.256], [-7.428, -4.496, -14.596], [-5.919, 1.924, -14.336], [-6.674, -1.989, -14.342], [-3.801, 7.737, -14.399], [-7.853, 3.682, -14.199], [-4.074, -0.382, -14.218], [-0.94, -0.199, -14.292], [-4.418, 4.472, -14.144], [-4.714, -3.78, -14.196], [-1.221, 4.559, -14.226], [-2.215, 2.112, -14.136], [-8.47, 0.496, -14.175], [-8.034, -4.665, -12.05], [-1.978, -1.214, -12.056], [-3.884, 2.258, -12.044], [-6.122, -1.178, -12.017], [-1.997, 5.701, -12.032], [-6.069, 5.831, -11.934], [-8.07, 2.466, -11.93], [-4.028, -0.051, -11.113], [-5.963, 3.466, -11.114], [-3.999, 6.903, -11.122], [-6.079, -3.473, -11.053], [-0.055, 0.025, -11.033], [-8.063, 0.05, -11.088], [-1.948, 3.44, -11.007], [-4.02, -0.02, -8.622], [-5.986, 3.484, -8.632], [-3.998, 6.94, -8.634], [-6.034, -3.482, -8.599], [-8.05, -6.94, -8.583], [-8.049, 0.027, -8.611], [-1.985, 3.476, -8.562], [-6.017, 1.167, -7.808], [-4.005, -2.342, -7.802], [-8.018, 4.623, -7.797], [-3.998, 4.637, -7.781], [-2.024, 8.119, -7.782], [-2.018, 1.159, -7.775], [-8.015, -2.303, -7.778], [-8.027, -2.317, -5.325], [-2.007, 8.11, -5.325], [-6.02, 1.158, -5.325], [-8.027, 4.634, -5.325], [-2.007, 1.158, -5.325], [-4.013, 4.634, -5.325], [-4.013, -2.317, -5.325], [-6.02, -1.158, -4.506], [-8.027, 2.317, -4.506], [-4.013, 2.317, -4.506], [-6.02, 5.793, -4.506], [-8.027, -4.634, -4.506], [-2.007, 5.793, -4.506], [-2.007, -1.158, -4.506], [-6.02, -1.158, -2.048], [-8.027, 2.317, -2.048], [-4.013, 2.317, -2.048], [-6.02, 5.793, -2.048], [-8.027, -4.634, -2.048], [-2.007, 5.793, -2.048], [-2.007, -1.158, -2.048], [-4.013, 0.0, -1.229], [-6.02, 3.476, -1.229], [-2.007, 3.476, -1.229], [-4.013, 6.951, -1.229], [-6.02, -3.476, -1.229], [-8.027, 0.0, -1.229], [-2.007, 10.427, -1.229], [-4.013, 0.0, 1.229], [-6.02, 3.476, 1.229], [-2.007, 3.476, 1.229], [-4.013, 6.951, 1.229], [-6.02, -3.476, 1.229], [-8.027, 0.0, 1.229], [0.0, 0.0, 1.229], [-2.007, 1.158, 2.048], [-4.013, 4.634, 2.048], [-8.027, -2.317, 2.048], [-2.007, 8.11, 2.048], [-4.013, -2.317, 2.048], [-6.02, 1.158, 2.048], [-8.027, 4.634, 2.048], [-2.007, 1.158, 4.506], [-4.013, 4.634, 4.506], [-8.027, -2.317, 4.506], [-2.007, 8.11, 4.506], [-4.013, -2.317, 4.506], [-6.02, 1.158, 4.506], [-8.027, 4.634, 4.506], [-8.027, -4.634, 5.325], [-2.007, 5.793, 5.325], [-6.02, -1.158, 5.325], [-8.027, 2.317, 5.325], [-2.007, -1.158, 5.325], [-4.013, 2.317, 5.325], [-6.02, 5.793, 5.325], [-6.045, 5.806, 7.765], [-8.037, -4.63, 7.775], [-8.04, 2.328, 7.784], [-2.016, 5.797, 7.786], [-2.015, -1.148, 7.784], [-6.041, -1.135, 7.796], [-3.998, 2.323, 7.816], [-8.036, -6.94, 8.604], [-6.021, 3.489, 8.576], [-6.042, -3.46, 8.57], [-4.039, 6.952, 8.547], [-8.055, 0.022, 8.618], [-1.98, 3.489, 8.643], [-4.019, -0.006, 8.645], [-0.024, 0.017, 11.066], [-6.004, 3.433, 11.035], [-5.974, -3.504, 11.016], [-4.064, 6.928, 10.982], [-8.051, 0.022, 11.081], [-1.905, 3.473, 11.132], [-4.014, -0.052, 11.142], [-2.123, 8.129, 11.89], [-3.987, 4.6, 11.852], [-8.012, 4.606, 11.946], [-6.034, 1.153, 11.988], [-2.017, 1.162, 12.085], [-4.019, -2.434, 12.068], [-7.829, -2.28, 12.058], [-1.972, 5.688, 13.574], [-6.708, -4.949, 14.2], [-2.845, 2.655, 14.297], [-8.6, 3.022, 14.346], [-2.782, 8.568, 14.267], [-5.083, -3.015, 14.323], [-3.984, -0.235, 14.318], [-5.609, 4.58, 14.26], [-6.496, 1.532, 14.348], [-7.062, -1.308, 14.45], [-0.953, 0.732, 14.419], [-8.433, -3.668, 15.456], [-8.697, 0.768, 15.472], [-4.643, 2.295, 16.151], [-3.396, -3.093, 16.237], [-2.75, 4.195, 16.271], [-2.919, 6.803, 16.314], [-1.757, -1.081, 16.424], [-5.549, -4.651, 16.434], [-7.181, 3.016, 16.499], [-5.744, -2.025, 16.57], [-6.454, 0.465, 16.612], [-2.11, 1.545, 16.577], [-8.506, -1.386, 16.76], [-7.605, -6.31, 16.825], [-5.128, 4.78, 17.271], [-4.038, -0.08, 17.432], [-5.837, 2.043, 18.625], [-4.805, -3.324, 18.632], [-6.552, -0.931, 18.682], [-7.658, 4.416, 18.611], [-3.27, 2.736, 18.571], [-4.176, 7.632, 18.539], [-8.055, -3.804, 18.698], [-9.033, 1.423, 18.57], [-1.501, 0.153, 18.606], [-2.45, 5.368, 18.554], [-4.058, -0.401, 19.916], [-5.065, 4.897, 19.784], [-7.565, -6.49, 20.468], [-8.564, -1.15, 20.498], [-5.542, -4.704, 20.822], [-6.528, 0.557, 20.732], [-2.43, 4.039, 20.834], [-1.608, -1.225, 20.711], [-2.048, 1.385, 20.77], [-3.105, 6.613, 20.701], [-6.127, -2.11, 20.909], [-7.011, 3.148, 20.735], [-4.514, 2.284, 20.928], [-3.585, -2.944, 20.955], [-7.938, -4.186, 21.714], [-9.108, 1.455, 21.584], [-2.052, 6.145, 22.969], [-0.903, 0.128, 22.904], [-2.796, 2.568, 22.909], [-3.9, 7.931, 22.931], [-7.349, -0.582, 22.895], [-8.158, 3.951, 22.947], [-4.11, -0.255, 22.936], [-5.006, 4.794, 22.81], [-5.183, -3.328, 22.991], [-6.338, 1.969, 22.936]]}}], "notes_on_the_results": {"notes": ["the search could add or remove atoms at the chemical potentials given, as if from a reservoir, and the interface energy includes what that gained; had the two crystals been their only source, with pure elements left over, the same cells would give 1.06 J/m², or less if those elements reacted in turn"]}, "run_times": ["structure search with the learned potential PET-MAD (202 atoms): 1,243 s on 16 vCPUs (AMD EPYC).", "r²SCAN relaxation in our DFT code (202 atoms): 355 s on 60 vCPUs (AMD EPYC).", "r²SCAN single point in our DFT code (202 atoms): 1,399 s on 60 vCPUs (AMD EPYC)."]}